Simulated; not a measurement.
{"formula": "Sc4CoAu3", "space_group": "P4/mmm", "property": "relaxed structure and formation energy", "method": {"name": "r²SCAN", "program": "our DFT code", "known_error": "On magnetic metals in our tests, it missed measured formation enthalpies by 0.08 eV per atom and volumes by 2% on average. Its competing phases and elements may have used any of our builds. Put on one zero, their energies agreed within 0.13 meV per atom in nine of ten, but about one magnetic run in fifty ended in another state."}, "notes": ["A learned potential took the relaxation's first steps, and DFT finished it. No distortion of lower symmetry was looked for, except any that an order of spins or orbitals brings, so the crystal may be unstable against one.", "The values with spin–orbit coupling rest on a further run, with no atom moved and the spins started along c. All the others leave it out. In our tests on six compounds, our DFT code and VASP differed by 0.01 eV per atom on average in the coupling's effect on the formation energy.", "The hull is built from a list of measured and predicted phases of these elements, in the same method. Most of those were relaxed by a learned potential and then loosely by DFT, which in a few left the potential's cell as it was.", "In our tests the cohesive energies of 22 transition metals missed by 0.4 eV per atom on average, and a compound carries its elements' errors in proportion.", "The states at the Fermi level are averaged over about 0.1 eV.", "A label such as Sc1 counts that element's sites, in the structure's order.", "The formation energy is relative to hcp Sc (ferromagnetic in r²SCAN, unlike the real metal; the moments lower that metal by about 40 meV per Sc atom), ferromagnetic fcc Co (lower in r²SCAN than its usual form) and fcc Au.", "Our list of phases has no other structure of this formula, so none was compared.", "r²SCAN puts the magnetic metals Cr, Fe and Co too low in energy beside many of their compounds, so one that has been made can seem unstable, most of all where that element is among its competing phases. In our tests, the formation energies of CoSb, Co₂P, Zr₂Co, HfCo₂, FeGe, FeSi and Cr₃Si lay about 0.1 to 0.2 eV per atom above measured ones, but those of Pt's alloys with Cr or Fe (CrPt₃, FePt, FePt₃ and Fe₃Pt) lay about as far below.", "r²SCAN can give a metal moments that are too large, or that the real one lacks, and can choose the wrong order."], "values": {"formation_energy_eV_per_atom": -0.722, "energy_above_hull_meV_per_atom": 10, "cohesive_energy_eV_per_atom": 4.61, "band_gap_eV": 0.0, "states_at_fermi_level_per_eV_per_atom": 0.53, "unenhanced_sommerfeld_coefficient_mJ_per_K2_per_mol_of_atoms": 1.24, "density_g_per_cm3": 9.31, "volume_Å3_per_atom": 18.49, "magnetic_order": "ferromagnetic", "kind_of_order_is_decided_in_this_method": true, "net_moment_μB_per_formula_unit": 0.75, "formation_energy_with_spin_orbit_eV_per_atom": -0.749, "band_gap_with_spin_orbit_eV": 0.0, "states_at_fermi_level_with_spin_orbit_per_eV_per_atom": 0.51, "dimensions_of_bonding": 3, "is_polar": false, "nearest_neighbours_Å": {"Sc–Co": 2.79, "Sc–Au": 2.92}, "neighbours": {"Sc1": "4 Co at 2.79 Å, 4 Au at 2.92 Å and 6 Sc (1 at 3.02, 4 at 3.32 and 1 at 3.47 Å)", "Sc2": "8 Au at 2.92 Å and 6 Sc (4 at 3.32, 1 at 3.47 and 1 at 3.48 Å)", "Co": "8 Sc at 2.79 Å and 2 Au at 3.24 Å", "Au1": "8 Sc at 2.92 Å and 4 Au at 3.32 Å", "Au2": "8 Sc at 2.92 Å, 1 Co at 3.24 Å and 4 Au at 3.32 Å"}, "shortest_distances_of_other_pairs_Å": {"Co–Co": 3.32}, "lowest_mixture_of_other_formulas": [{"formula": "Sc2CoAu", "space_group": "P4/mmm", "share_of_atoms": 0.5, "formation_energy_eV_per_atom": -0.604, "structure_is_from": "Alexandria"}, {"formula": "ScAu", "space_group": "Cmcm", "share_of_atoms": 0.5, "formation_energy_eV_per_atom": -0.86, "structure_is_by_analogy": true}], "energy_above_that_mixture_meV_per_atom": 10}, "structure": {"cell": {"a": 3.318, "c": 13.436}, "sites": [["Sc", "2g", 0, 0, 0.1124], ["Sc", "2g", 0, 0, 0.3705], ["Co", "1c", 0.5, 0.5, 0], ["Au", "1d", 0.5, 0.5, 0.5], ["Au", "2h", 0.5, 0.5, 0.2413]], "relaxed_in": "r²SCAN", "before_relaxation": {"source": "a calculated one from the Alexandria database", "space_group": "P4/mmm", "cell": {"a": 3.315, "c": 13.603}, "sites": [["Sc", "2g", 0, 0, 0.1109], ["Sc", "2g", 0, 0, 0.37], ["Co", "1c", 0.5, 0.5, 0], ["Au", "1d", 0.5, 0.5, 0.5], ["Au", "2h", 0.5, 0.5, 0.2414]]}}, "notes_on_the_results": {"notes": ["The ScAu in the mixture lies 5 meV per atom below a measured form, which is in space group Pm-3m (COD 1510291).", "The relaxed crystal is itself among the listed phases, one from Alexandria."]}, "run_times": {"relaxation_and_ground_state": ["The learned potential PET-OMat, first guess at the structure, which DFT may not use (8 atoms): 15 s on 4 vCPUs (AMD EPYC).", "Our DFT code, r²SCAN single point, 8 runs: from 12 s (8 atoms, 288 k-points, light settings) to 45 s (16 atoms, 144 k-points, spin-polarised, light settings) on 4 vCPUs (AMD EPYC), summing to 4.0 min.", "Our DFT code, r²SCAN single point, 7 runs (spin-polarised): from 13 s (8 atoms, 968 k-points) to 1.7 min (32 atoms, 242 k-points) on 16 vCPUs (AMD EPYC), summing to 4.7 min.", "Our DFT code, r²SCAN relaxation, 3 runs (spin-polarised): from 14 s (8 atoms, 256 k-points, 6 steps) to 2.9 min (32 atoms, 242 k-points, 4 steps) on 16 vCPUs (AMD EPYC), summing to 3.5 min.", "Our DFT code, r²SCAN single point with band energies (8 atoms, 968 k-points, bands at 162 k-points, spin-polarised): 21 s on 16 vCPUs (AMD EPYC).", "Our DFT code, r²SCAN single point with density of states (8 atoms, 144 k-points, 1,152-point k-mesh for the density of states, spin-polarised): 13 s on 16 vCPUs (AMD EPYC).", "Our DFT code, r²SCAN+SOC single point with density of states (8 atoms, 144 k-points, 1,152-point k-mesh for the density of states): 26 s on 16 vCPUs (AMD EPYC).", "Together these used 2.7 vCPU-hours."]}}